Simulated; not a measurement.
{"formula": "BaSbO(BO3)", "space_group": "Pnma", "property": "large polarons", "method": {"name": "r²SCAN, by Fröhlich's model and Feynman's solution of it, from the band masses, the Born charges and the vibrations at Γ", "program": "dft", "known_error": "In our tests on six simple semiconductors and halides, the electrons' coupling lay within 20% of the value that follows from measurements in five (listed by Devreese, arXiv:cond-mat/0004497) and was half of it in CuCl (whose measured phonon we took from memory), and holes, edges of d or f bands and compounds of Pb, Bi or Po weren't tested."}, "notes": ["Spin–orbit coupling is left out. Where an edge is made of the levels of Sb, other than s levels, it can change that carrier's mass severalfold, and the other values change with the mass.", "Masses are in electron masses, at the polar phonons' energy from each band edge, and α is the Fröhlich coupling. The model leaves out short-range forces, which can trap a carrier whatever its α.", "Here k is in the reciprocal vectors of the cell that is given.", "The remaining notes are on the crystal's structure and ground state.", "The gap in r²SCAN is typically 20 to 30% too narrow, by our tests."], "caution": "Some of these results are doubtful; see the notes after them.", "values": {"electron_frohlich_coupling": 4.9, "electron_polaron_binding_meV": 182, "electron_polaron_mass_m_e": 3.4, "hole_frohlich_coupling": null, "hole_polaron_binding_meV": null, "hole_polaron_mass_m_e": null, "mean_longitudinal_polar_phonon_meV": 35}, "structure": {"cell": {"a": 8.662, "b": 5.076, "c": 9.824}, "sites": [["Ba", "4c", 0.0063, 0.25, 0.1883], ["Sb", "4c", 0.1964, 0.25, 0.5523], ["B", "4c", 0.298, 0.25, 0.9511], ["O", "4c", 0.3036, 0.25, 0.0908], ["O", "4c", 0.4132, 0.25, 0.5802], ["O", "8d", 0.2061, 0.5101, 0.3856]], "relaxed_in": "r²SCAN", "starting_structure": "a guess, made by putting other elements into another crystal's structure, and relaxing or resizing it with learned potentials"}, "ground_state": {"method": "r²SCAN", "program": "dft", "energy_above_hull_meV_per_atom": 0, "magnetic_order": "none"}, "notes_on_the_results": {"notes": ["ε∞ is 3.62 and ε₀ is too large to be sure of, and 1/ε∞ − 1/ε₀, as a mean over directions, is 0.245. The longitudinal polar modes that screen most lie between 13 and 89 meV. One mean stands for them only roughly.", "Electrons, at a point near k = (0.33, 0, 0): the conductivity mass is 0.86, and α uses ⟨√m⟩² = 0.88. Summed over the polar modes, α is 4.90, and with a mean phonon of 34 meV the length √(ħ/2mω) is 11.2 Å. The polaron is bound by 182 meV, and its mass is 3.4.", "Holes, at a point near k = (0.46, 0.48, 0.04): the conductivity mass is 2.2, and α uses ⟨√m⟩² = 4.0, over 4 bands. Summed over the polar modes, α is 10.41, and with a mean phonon of 33 meV the length √(ħ/2mω) is 5.4 Å. The polaron is bound by 473 meV, and its mass is 1500. With the band's anisotropy, the coupling is taken to add to the polaron's mass as α = 14.39 would in a round band. The bands' mixing, which is left out, would make the polaron heavier. By direction and band, the masses run from about 0.54 to 32 or more, so one mass stands for them only roughly. The polaron's binding and mass are unsure, since so strongly coupled a carrier may well trap itself and hop, which a large polaron's model doesn't describe. None of these numbers for the holes counts as a value, since in r²SCAN another valley at a point near k = (0.3, 0.5, 0.5), or a flat stretch of the band, lies within 0.05 eV of their edge, and the model leaves that out.", "The lowest vibration at Γ, at 8 cm⁻¹, is too near zero to tell whether the crystal would distort."]}, "run_times": {"this_property": ["r²SCAN DFPT Γ-point phonons, permittivity and Born charges with their ground state (28 atoms, 24 k-points, further k-points of its own for the field's response): 96 s on 16 vCPUs (Intel Xeon).", "r²SCAN single point with band energies, 2 runs (28 atoms, 24 k-points): 41 s (bands at 98 k-points) and 64 s (bands at 393 k-points) on 16 vCPUs (Intel Xeon).", "r²SCAN single point with band energies, 3 runs (28 atoms, 24 k-points): from 26 s (bands at 8 k-points) to 38 s (bands at 1 k-point) on 4 vCPUs (Intel Xeon), summing to 92 s.", "Together these used 60 vCPU-minutes."]}}